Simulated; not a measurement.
{"formula": "Y2MgSe4", "space_group": "Pnma", "property": "relaxed structure and formation energy", "method": {"name": "r²SCAN+rVV10", "program": "dft"}, "notes": ["A learned potential took the relaxation's first steps, and DFT finished it. No distortion of lower symmetry was looked for, except any that an order of spins or orbitals brings, so the crystal may be unstable against one.", "The hull is built from a list of measured and predicted phases of these elements, in the same method. Most of those were relaxed by a learned potential and then loosely by DFT, which in a few left the potential's cell as it was.", "In our tests the cohesive energies of 22 transition metals missed by 0.4 eV per atom on average, and a compound carries its elements' errors in proportion.", "A label such as Y1 counts that element's sites, in the structure's order.", "The formation energy is relative to hcp Y (ferromagnetic in r²SCAN+rVV10, unlike the real metal; the moments lower that metal by about 40 meV per Y atom), hcp Mg and trigonal Se.", "The relaxed crystal is itself among the listed phases, one from the Materials Project.", "The gap in r²SCAN+rVV10 is typically 20 to 30% too narrow, by our tests."], "structure": {"cell": {"a": 14.013, "b": 8.168, "c": 6.794}, "sites": [["Y", "4a", 0, 0, 0], ["Y", "4c", 0.2339, 0.25, 0.4944], ["Mg", "4c", 0.4054, 0.25, 0.9145], ["Se", "4c", 0.0726, 0.25, 0.7466], ["Se", "4c", 0.4103, 0.25, 0.2828], ["Se", "8d", 0.1708, 0.5056, 0.2345]], "relaxed_in": "r²SCAN+rVV10", "before_relaxation": {"source": "a calculated one from the Alexandria database", "space_group": "Pnma", "cell": {"a": 14.17, "b": 8.245, "c": 6.853}, "sites": [["Y", "4a", 0, 0, 0], ["Y", "4c", 0.2348, 0.25, 0.4965], ["Mg", "4c", 0.4066, 0.25, 0.9136], ["Se", "4c", 0.0731, 0.25, 0.748], ["Se", "4c", 0.4099, 0.25, 0.2841], ["Se", "8d", 0.1703, 0.5058, 0.2351]]}}, "values": {"formation_energy_eV_per_atom": -1.96, "energy_above_hull_meV_per_atom": 26, "cohesive_energy_eV_per_atom": 5.0, "band_gap_eV": 2.43, "gap_is_direct": true, "least_direct_gap_eV": 2.43, "density_g_per_cm3": 4.42, "volume_Å3_per_atom": 27.77, "magnetic_order": "none", "dimensions_of_bonding": 3, "is_polar": false, "nearest_neighbours_Å": {"Mg–Se": 2.5, "Y–Se": 2.82}, "neighbours": {"Y1": "6 Se (2 at 2.82, 2 at 2.86 and 2 at 2.88 Å) [YSe₆ octahedron, angles 85 to 95°]", "Y2": "6 Se at 2.84 to 2.90 Å [YSe₆ octahedron, angles 83 to 97°]", "Mg": "4 Se (1 at 2.50, 2 at 2.57 and 1 at 2.59 Å) [MgSe₄ tetrahedron, angles 100 to 119°]", "Se1": "1 Mg at 2.59 Å and 3 Y (1 at 2.84 and 2 at 2.86 Å)", "Se2": "1 Mg at 2.50 Å and 3 Y (2 at 2.82 and 1 at 2.86 Å)", "Se3": "1 Mg at 2.57 Å and 3 Y (1 at 2.87, 1 at 2.88 and 1 at 2.90 Å)"}, "shortest_distances_of_other_pairs_Å": {"Y–Mg": 3.72}, "lowest_mixture_of_other_formulas": [{"formula": "Y2Se3", "space_group": "Fddd", "share_of_atoms": 0.714, "formation_energy_eV_per_atom": -2.192, "structure_is_from": "the Materials Project"}, {"formula": "MgSe", "space_group": "Fm-3m", "share_of_atoms": 0.286, "formation_energy_eV_per_atom": -1.473, "structure_is_from": "the Materials Project"}], "energy_above_that_mixture_meV_per_atom": 26}, "notes_on_the_results": {"notes": ["Through its 6 Se, Y1 shares edges with 4 Y and 2 Mg, and corners with 4 Y (Y–Se–Y 126 to 130°) and 2 Mg. Through its 6 Se, Y2 shares edges with 2 Y and 1 Mg, and corners with 8 Y (Y–Se–Y 126 to 135°) and 4 Mg. Through its 4 Se, Mg shares edges with 3 Y, and corners with 6 Y.", "Another structure of this formula, one from the Materials Project in space group Fd-3m, lies 19 meV per atom below the crystal. That structure has a formation energy of −1.979 eV per atom and 27.8 Å³ per atom, and is listed with 14 atoms in its primitive cell. On its own mesh of k-points, that structure's gap is 1.8 eV in r²SCAN+rVV10. The Materials Project or the COD lists a sample in that space group.", "No moments survive from a start with parallel spins.", "The band gap is direct, at Γ."], "on_the_method": {"known_error": "On compounds with a large volume per atom in our tests, it missed measured formation enthalpies by 0.06 eV per atom and volumes by 1.7% on average. Its competing phases and elements may have used any of our builds. Put on one zero, their energies agreed within 0.13 meV per atom in nine of ten, but about one magnetic run in fifty ended in another state."}}, "run_times": {"relaxation_and_ground_state": ["The learned potential PET-MAD, first guess at the structure, which DFT may not use (28 atoms): 13 s on 4 vCPUs (Intel Xeon).", "r²SCAN+rVV10 single point, 2 runs (28 atoms): 19 s (48 k-points) and 28 s (18 k-points, spin-polarised) on 16 vCPUs (Intel Xeon).", "r²SCAN+rVV10 relaxation (28 atoms, 18 k-points, 5 steps): 21 s on 16 vCPUs (Intel Xeon).", "r²SCAN+rVV10 single point with band energies, 2 runs (28 atoms, 18 k-points): 14 s (bands at 7 k-points) and 47 s (bands at 72 k-points) on 16 vCPUs (Intel Xeon).", "Together these used 35 vCPU-minutes."]}}